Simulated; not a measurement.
{"formula": "MgCo3Si7", "space_group": "R-3c", "property": "plasma frequency and Fermi velocity", "method": {"name": "r²SCAN", "program": "The DFT code and BoltzTraP2 26.3.1", "known_error": "In our tests on 28 metals, its plasma frequencies missed the measured ones by 13% in the median and were mostly too high, most of all in the magnets Fe and FeSn, at 1.7 and 2.6 times the measured."}, "notes": ["BoltzTraP2 interpolated the bands from 231 irreducible k-points. The sums over the Fermi surface are at 300 K, without spin–orbit coupling. The plasma frequency is Drude's, unscreened. All electrons are taken to have one mean free path λ, which isn't calculated. Correlations that make electrons heavier are left out.", "The remaining notes are on the crystal's structure and ground state.", "r²SCAN puts the magnetic metals Cr, Fe and Co too low in energy beside many of their compounds, so one that has been made can seem unstable, most of all where that element is among its competing phases."], "structure": {"cell": {"a": 7.161, "c": 18.89}, "sites": [["Mg", "6b", 0, 0, 0], ["Co", "18e", 0.3228, 0, 0.25], ["Si", "6a", 0, 0, 0.25], ["Si", "36f", 0.0136, 0.2108, 0.1368]], "relaxed_in": "r²SCAN", "starting_structure": "a guess, made by putting other elements into another crystal's structure, and relaxing or resizing it with learned potentials"}, "values": {"plasma_frequency_eV": 2.95, "rms_fermi_velocity_1e5_m_per_s": 3.97, "resistivity_times_mean_free_path_1e-16_ohm_m2": 23.3, "lowest_plasma_frequency_eV": 2.56, "highest_plasma_frequency_eV": 3.12, "resistivity_times_mean_free_path_along_best_axis_1e-16_ohm_m2": 20.6, "resistivity_times_mean_free_path_along_worst_axis_1e-16_ohm_m2": 31.3}, "ground_state": {"method": "r²SCAN", "program": "dft", "energy_above_hull_meV_per_atom": 112, "magnetic_order": "none"}, "notes_on_the_results": {"notes": ["The plasma frequency is 3.12 eV in the ab plane and 2.56 along c, with a root mean square of 2.95. On their own k-mesh, these sums have 0.27 states per eV and atom at the Fermi level.", "The resistivity times λ is 20.6 × 10⁻¹⁶ Ω m² in the ab plane and 31.3 along c, with a harmonic mean of 23.3."]}, "run_times": {"this_property": ["r²SCAN single point with band energies, 5 runs (22 atoms, 196 k-points): from 9 s (bands at 85 k-points) to 42 s (bands at 231 k-points) on 16 vCPUs, summing to 1.9 min.", "BoltzTraP2, band interpolation and Boltzmann transport, 3 runs (22 atoms, 6 bands): from 4 s (40 irreducible k-points) to 5 s (85 irreducible k-points) on 4 vCPUs (AMD EPYC), summing to 13 s.", "Together these used 31 vCPU-minutes."]}}